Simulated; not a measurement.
{"material": "amorphous Si₆₁B₃₉ oxynitride with 32% N", "family": "silicate glasses and oxynitrides", "design": {"base": "Si", "second": "B", "second_percent": 39, "third": null, "third_percent": 0, "fourth": null, "fourth_percent": 0, "nitrogen": 32}, "nominal_atomic_percent": {"B": 15.26, "N": 19.48, "O": 41.4, "Si": 23.87}, "method": "One cell of this glass, which learned potentials quenched from the melt and DFT then relaxed. One cell's values scatter about the glass's. Springs kept the hot anions from pairing. So fast a quench leaves more disorder than a real glass has, and the composition may really crystallise or unmix. VASP then calculated the cells in r²SCAN+rVV10 at one k-point, without spin. A cell counts as relaxed if no force is over 0.15 eV/Å. A learned potential proposes how the ions follow a strain or a field, and directions in which it slides are pinned. That can leave one cell's modulus a fifth too high. The moduli are Voigt's averages, an upper bound. Neighbours are counted within 1.32 times the cation's usual distance to its three nearest anions, and their means are over the cations. The mean bond length averages each kind of bond's median. The formation energy is from the elements' crystals and molecules, whose runs had their own cutoff and k-meshes, with no correction. The electrons' responses are plain r²SCAN's. The spectrum is of independent electrons on a finer mesh, with the empty bands raised by HSE06's shift. Tauc's line is fitted where α is 30,000 to 200,000 per cm, and no gap is given where it ends well below the cells' lowest transitions. The index is at 633 nm, from ε∞ in a finite field, with that spectrum's dispersion.", "check_against_measurements": {"summary": "Against measurements on dense films and bulk glasses of oxides and oxynitrides, this method's mean error, and its root-mean-square error in a change, were: density 1% low and 5% (45 cases); Young's modulus 18% low and 21% (29 cases); index 1% high and 3% (34 cases); dielectric constant κ 3% low and 37% (76 cases); Tauc gap 13% low and 23% (31 cases, and 1 with no value). Over amorphous materials of all sorts, they were 1% high and 2% for 50 bond lengths, and 1% high and 13% for 53 coordination numbers. No formation energy or thermal conductivity was compared.", "properties": {"density": {"bar": "met", "least_change_taken_as_resolved": "12%"}, "Young's modulus": {"bar": "missed, with an error in a change of 21% (23% among films), against a bar of 11% and 64% for predicting no change", "least_change_taken_as_resolved": "26%"}, "refractive index": {"bar": "missed, with an error in a change of 4.1% among films, against a bar of 3.5% and 19% for predicting no change", "least_change_taken_as_resolved": "7%"}, "dielectric constant κ": {"bar": "missed, with an error in a change of 37% (45% among films), against a bar of 15% and 90% for predicting no change", "least_change_taken_as_resolved": "57%"}, "Tauc gap": {"bar": "missed, with an error in a change of 23%, against a bar of 9% and 39% for predicting no change", "least_change_taken_as_resolved": "26%"}, "mean bond length": {"bar": "missed, with an error in a change of 2.7% among films, against a bar of 2% and 22% for predicting no change", "least_change_taken_as_resolved": "4%"}, "mean coordination number": {"bar": "missed, with an error in a change of 13% (15% among films), against a bar of 10% and 69% for predicting no change", "least_change_taken_as_resolved": "17%"}}}, "caution": "Some of these results are doubtful; see the notes after them.", "atoms_in_the_cell": {"B": 15, "N": 19, "O": 40, "Si": 23}, "density_g_per_cm3": 2.398, "youngs_modulus_gpa": 100.148, "mean_coordination": 3.605, "mean_bond_length_angstrom": 1.586, "formation_energy_ev_per_atom": -2.116, "bulk_modulus_gpa": 71.317, "shear_modulus_gpa": 39.554, "failures": [], "structure_from_the_learned_potential": {"cubic_cell_side_angstrom": 10.586, "positions_angstrom": {"B": [[10.03, 10.379, 1.784], [6.286, 7.035, 9.646], [6.555, 8.393, 4.853], [4.14, 10.2, 9.432], [7.324, 5.826, 0.74], [1.909, 4.541, 5.585], [0.699, 2.961, 2.894], [3.784, 0.944, 7.036], [9.751, 3.068, 9.376], [4.226, 5.015, 5.641], [0.908, 4.277, 10.526], [7.993, 1.193, 1.463], [3.939, 9.322, 2.985], [2.162, 7.692, 7.436], [0.587, 4.396, 8.028]], "N": [[1.769, 4.657, 6.989], [9.18, 10.071, 6.046], [9.741, 8.126, 4.713], [3.213, 4.229, 4.967], [3.026, 9.336, 9.947], [7.179, 7.898, 3.61], [10.065, 3.516, 2.859], [0.555, 9.635, 1.065], [5.322, 0.046, 10.184], [5.278, 7.776, 9.402], [2.982, 6.902, 8.276], [1.371, 4.746, 9.306], [5.989, 2.42, 8.338], [10.271, 3.499, 0.063], [4.334, 0.166, 8.103], [0.046, 2.92, 8.199], [1.933, 2.537, 3.102], [10.037, 5.483, 7.914], [4.999, 9.005, 2.069]], "O": [[8.354, 6.532, 6.049], [4.037, 4.386, 8.759], [1.298, 0.894, 9.678], [3.335, 6.62, 0.304], [9.214, 4.142, 5.569], [2.719, 8.515, 6.309], [3.576, 0.046, 3.231], [10.476, 7.388, 10.073], [9.035, 8.051, 7.873], [9.832, 10.421, 3.148], [3.436, 0.365, 5.828], [7.54, 4.449, 7.483], [6.799, 0.607, 1.736], [3.659, 2.295, 7.115], [8.403, 2.823, 9.356], [1.571, 4.589, 1.09], [7.087, 8.747, 0.909], [1.284, 7.057, 1.765], [1.357, 0.409, 7.217], [4.251, 2.646, 2.709], [5.108, 4.436, 6.485], [8.313, 5.013, 1.131], [6.381, 6.325, 1.608], [5.212, 8.743, 4.936], [2.696, 0.875, 1.059], [1.106, 10.076, 4.778], [7.159, 8.592, 6.011], [0.917, 4.792, 4.633], [4.189, 6.402, 5.502], [3.201, 8.316, 3.665], [8.012, 2.538, 1.537], [9.145, 5.807, 3.515], [3.324, 5.255, 2.585], [7.27, 6.233, 9.987], [9.391, 7.816, 1.963], [0.859, 7.869, 7.572], [8.183, 1.933, 6.83], [7.188, 10.55, 8.102], [9.673, 0.467, 8.475], [9.131, 0.511, 1.048]], "Si": [[2.673, 5.197, 8.359], [10.219, 7.114, 8.465], [3.162, 1.409, 2.488], [0.487, 1.258, 8.333], [3.866, 7.911, 5.088], [7.576, 2.925, 7.958], [5.88, 0.715, 8.669], [8.742, 8.204, 6.227], [8.56, 0.411, 7.291], [4.724, 3.372, 7.694], [3.635, 7.695, 9.691], [8.791, 5.197, 6.773], [2.048, 10.184, 6.033], [9.933, 4.63, 4.236], [6.009, 9.986, 0.997], [10.078, 9.787, 4.649], [6.349, 7.882, 2.113], [1.838, 10.386, 0.145], [9.148, 3.654, 1.338], [3.231, 3.805, 3.335], [8.877, 7.402, 3.478], [0.131, 7.943, 1.019], [2.404, 5.939, 1.423]]}}, "structure_relaxed_by_dft": {"cubic_cell_side_angstrom": 10.589, "positions_angstrom": {"B": [[10.034, 10.384, 1.779], [6.288, 7.045, 9.629], [6.56, 8.384, 4.852], [4.138, 10.202, 9.431], [7.324, 5.829, 0.732], [1.911, 4.546, 5.587], [0.684, 2.954, 2.902], [3.781, 0.95, 7.035], [9.76, 3.064, 9.381], [4.216, 5.014, 5.643], [0.917, 4.275, 10.537], [7.996, 1.2, 1.458], [3.946, 9.33, 2.982], [2.166, 7.694, 7.448], [0.592, 4.4, 8.035]], "N": [[1.781, 4.677, 6.99], [9.182, 10.078, 6.048], [9.746, 8.128, 4.72], [3.211, 4.219, 4.968], [3.03, 9.335, 9.949], [7.184, 7.887, 3.613], [10.053, 3.512, 2.862], [0.551, 9.634, 1.064], [5.324, 0.043, 10.188], [5.286, 7.803, 9.404], [2.994, 6.908, 8.277], [1.374, 4.752, 9.318], [5.988, 2.422, 8.339], [10.28, 3.502, 0.067], [4.328, 0.169, 8.106], [0.057, 2.916, 8.204], [1.925, 2.536, 3.106], [10.041, 5.488, 7.92], [5.005, 9.001, 2.068]], "O": [[8.356, 6.534, 6.06], [4.035, 4.379, 8.79], [1.306, 0.889, 9.678], [3.342, 6.62, 0.3], [9.222, 4.137, 5.581], [2.719, 8.524, 6.305], [3.602, 0.055, 3.23], [10.481, 7.391, 10.079], [9.039, 8.061, 7.881], [9.833, 10.421, 3.146], [3.437, 0.374, 5.819], [7.547, 4.446, 7.49], [6.813, 0.596, 1.739], [3.661, 2.3, 7.123], [8.413, 2.812, 9.355], [1.581, 4.591, 1.102], [7.097, 8.744, 0.906], [1.287, 7.06, 1.765], [1.362, 0.409, 7.215], [4.243, 2.658, 2.699], [5.096, 4.444, 6.498], [8.319, 5.026, 1.126], [6.381, 6.327, 1.6], [5.212, 8.722, 4.925], [2.691, 0.876, 1.065], [1.103, 10.088, 4.771], [7.164, 8.596, 6.012], [0.918, 4.786, 4.624], [4.148, 6.4, 5.499], [3.192, 8.332, 3.664], [8.004, 2.55, 1.517], [9.152, 5.803, 3.527], [3.339, 5.272, 2.588], [7.258, 6.225, 9.975], [9.394, 7.808, 1.965], [0.865, 7.876, 7.59], [8.18, 1.932, 6.829], [7.191, 10.559, 8.111], [9.679, 0.464, 8.477], [9.144, 0.529, 1.051]], "Si": [[2.677, 5.199, 8.376], [10.221, 7.117, 8.471], [3.161, 1.412, 2.493], [0.494, 1.253, 8.334], [3.854, 7.911, 5.085], [7.574, 2.921, 7.962], [5.875, 0.714, 8.677], [8.746, 8.204, 6.233], [8.562, 0.411, 7.294], [4.723, 3.38, 7.71], [3.65, 7.694, 9.689], [8.798, 5.197, 6.78], [2.05, 10.194, 6.024], [9.937, 4.619, 4.24], [6.014, 9.986, 0.994], [10.076, 9.79, 4.649], [6.356, 7.883, 2.115], [1.84, 10.384, 0.146], [9.148, 3.664, 1.336], [3.227, 3.816, 3.332], [8.885, 7.398, 3.484], [0.13, 7.946, 1.022], [2.412, 5.947, 1.427]]}}, "notes_on_the_results": {"known_limit": "Over the 6 cells of amorphous Si₆₁B₃₉ oxynitride with 32% N, 10 of the 90 B atoms have only two neighbours. The learned potential's fast quench often leaves such atoms, so boron's coordination here, and the properties that depend on it, needn't be a real glass's."}, "run_times": ["melt and quench on the learned potential PET-MAD-S 1.6 (with VASP's single points, to correct its pressure), 6 runs (97 to 100 atoms): 7,055 to 7,479 s each on 4 vCPUs (AMD EPYC).", "r²SCAN+rVV10 relaxation in VASP, 6 runs (97 to 100 atoms): 243 to 491 s each on 16 vCPUs (AMD EPYC).", "r²SCAN response to a field in VASP, 4 runs (97 to 100 atoms): 661 to 1,647 s each on 16 vCPUs (AMD EPYC).", "r²SCAN response to a field in VASP (again, by damped steps, as the Born charges had missed their sum rule), 3 runs (97 to 100 atoms): 1,321 to 1,848 s each on 16 vCPUs (AMD EPYC).", "r²SCAN+rVV10 force constants in VASP, 4 runs (97 to 100 atoms): 251 to 599 s each on 16 vCPUs (AMD EPYC).", "r²SCAN+rVV10 elastic constants in VASP, 6 runs (97 to 100 atoms): 565 to 979 s each on 16 vCPUs (AMD EPYC, Intel Xeon).", "HSE06 levels in VASP, 4 runs (97 to 100 atoms): 62 to 152 s each on 16 vCPUs (AMD EPYC).", "r²SCAN optical spectrum in VASP, 4 runs (97 to 100 atoms): 313 to 574 s each on 16 vCPUs (AMD EPYC)."]}